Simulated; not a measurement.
{"property": "core-level binding energies and their shifts (XPS)", "surface": "bare Ru(0001)", "species": "AlCl3 (aluminium trichloride), adsorbed whole. Its Al is bonded to 3 Ru of the surface; 2 of its Cl are each bonded to 1 Ru of the surface.", "structure_from": "r²SCAN+rVV10 in our DFT code relaxed it, after a search with a learned potential. It's the lowest structure found in which the adsorbate stays whole, but the search also met a lower product of a reaction. In that functional it lies at -2.65 eV from the clean slab and the free adsorbate.", "series": ["Core levels after adsorption of the methylaluminium chlorides on bare Ru(0001), changing the number of Cl", "Core levels after adsorption of compounds of Al on bare Ru(0001), changing the ligands", "Core levels after adsorption of the compounds MCl3 on bare Ru(0001), changing the central atom M", "Core levels after adsorption of AlCl3 on the close-packed faces of bare metals, changing the metal", "Core levels after adsorption of AlCl3 on the metals, nitrides and oxides that meet in selective deposition, changing the surface", "Core levels after adsorption of AlCl3 on Ru(0001), changing how the surface is ended"], "slab": "The slab was cut from the bulk crystal, with 4 atomic layers. The lowest 2 are held at the bulk's places. Here its cell has 64 Ru, Al and 3 Cl in all, on 1.01 nm², which makes 0.99 of the added species per nm².", "definition": "A binding energy is the energy that takes one electron out of that atom's core shell, with the other electrons relaxed and the nuclei held, as in the main line of an X-ray photoelectron spectrum (XPS). It counts from the Fermi level. For a shift from a gas, the clean face's work function is added. A shift is this line less the other, so that a positive one is a higher binding energy. Its initial-state part is the change in the depth of the shell's Kohn–Sham level without a hole, and its final-state part is the rest, which is negative where the hole is better screened. Satellites, multiplets and vibrations are left out.", "method": "Plane-wave PAW DFT in VASP 6.6.1, in r²SCAN, RPBE and PBEsol, all on that one structure, with a cutoff of 450 eV, real-space projectors, Gaussian smearing of 0.15 eV, a shifted 3×3 mesh, and the Coulomb kernel cut off across the vacuum. The PAW files are Ru, Al_GW and Cl_GW. Each energy is the difference of two self-consistent total energies, with and without the hole (ΔSCF). The hole is spherical and has no spin, and the rest of the core is frozen. The runs have no spin. The electron goes to the Fermi level. Our own classical correction, for a charge and its mirror image with the calculated dipole, takes out the repulsion of the hole's periodic images. Charges are Bader's, from critic2, and count the hole's own. They're only a rough guide to a shift, since a hole makes its atom's basin swell, and the border between two atoms of one element moves easily. So a species' gain of Bader electrons overstates what the hole draws from the slab, most of all where its atom is bonded to the surface. A bond here is a distance within about 0.4 Å of the sum of two covalent radii.", "scale": "The calculation gives only differences, so each functional is made to match one measured line of each element, which no shift depends on: Al 2p3/2 at 72.7 eV from the Fermi level in aluminium (as given by Preobrajenski et al., 2021); Cl 2p3/2 at 207.39 eV in HCl gas (as given by Beach, 1985); Ru 3d5/2 at 280 eV from the Fermi level in ruthenium (as given by the X-Ray Data Booklet).", "known_errors": "Our lab check was on faces of metals, clean and with atoms or small molecules. r²SCAN missed 19 measured shifts of the substrate's own top atoms by 0.07 eV on average, or 20% of their mean size (RPBE by 0.06 eV and PBEsol by 0.06 eV), and by 0.1 at most, and had the right sign in 15 of the 15 of 0.2 eV or more. It missed 34 binding energies by 0.20 eV on average, or 0.05% (RPBE by 0.26 eV and PBEsol by 0.27 eV), and by 0.7 at most. In a change of those from one species or surface to another it missed by 0.29 eV, or 23% of the changes' mean size. That met our own marks. It had no case like this one, with such a species on this sort of substrate, so these values' errors may be larger. The scale of Al is set in a metallic crystal, and carries over to other materials less well. On such scales r²SCAN's binding energies of gases were off from measurements by -0.1 to +0.1 eV for Sn, -1.2 to -0.3 eV for Ti, -1.1 to -0.3 eV for Cr, +0.3 to +0.4 eV for Fe and +0.2 to +0.9 eV for Co (at most 0.3%), and no other element was tested. A distance between such a line and another element's has that error too, and shifts between like compounds should be surer. On the molecules by which we chose the PAW files, r²SCAN's shifts differed on average from those of all-electron PySCF, whose whole core relaxes, by 0.15 eV for Al (6%; 6 molecules; 0.09 eV in the final-state part alone), 0.09 eV for Cl (3%; 7 molecules; 0.03 eV in the final-state part alone) and 0.34 eV for Ru (5%; 3 molecules; 0.07 eV in the final-state part alone). In tests on Al, Cu or Ru, a line moved by 0.02 eV on average and 0.07 at most with the holes twice as far apart, at the same coverage (6 holes, in PBEsol); by 0.01 eV on average and 0.02 at most with a finer k-mesh (6 holes, in PBEsol); by 0.04 eV on average and 0.14 at most with a cutoff of 600 eV and exact projectors (6 holes, in r²SCAN). At the top of a tall species the holes' distance moved one by 0.11 eV. No thicker slab of a metal was tested. No shift of a surface species from a free molecule was checked against measurements, and such a one also has the error of the face's vacuum level. The lines are for this coverage, and include the field of the species in the other cells. In three PBEsol tests outside metals, a quarter of the coverage moved a line by 0.14 to 0.37 eV, or 14 to 27% of the species' change to the vacuum level. A line also depends on its structure: bonds 0.02 Å shorter moved one molecule's Hf 4f by 0.22 eV.", "substrate": {"about": "Its own lines are of a hole in a supercell of 96 atoms of the bulk crystal, at the slab's calculated lattice. The scales' crystals have lattices of their own, so even a pure metal's line can differ a little from the one that sets its scale.", "binding_energy_eV": {"Ru 3d5/2": {"r²SCAN": 279.99, "RPBE": 280.0, "PBEsol": 279.99}}, "clean_face's_work_function_eV": {"r²SCAN": 5.05, "RPBE": 4.87, "PBEsol": 5.17}, "work_function_with_the_species_in_r²SCAN_eV": 5.59}, "lines": [{"line": "Al 2p3/2", "atom": "Al1", "which_is": "Al in AlCl3, bonded to 3 Cl, and to 3 Ru of the surface", "atoms_like_it_with_itself": 1, "bond_lengths_ang": {"Cl": [2.11, 2.28, 2.28], "surface Ru": [2.49, 2.91, 2.93]}, "height_over_the_clean_face's_outermost_heavy_atom_ang": 2.2, "binding_energy_eV": {"r²SCAN": 73.56, "RPBE": 73.52, "PBEsol": 73.43}, "shifts": [{"from": "free AlCl3's Al bonded to 3 Cl", "eV": {"r²SCAN": -4.03, "RPBE": -4.01, "PBEsol": -3.8}, "initial-state_part_in_r²SCAN_eV": -1.07, "final-state_part_in_r²SCAN_eV": -2.96}], "in_r²SCAN": {"bader_charge_without_and_with_the_hole_e": [2.19, 1.64], "species'_gain_of_bader_electrons_with_the_hole": 1.3, "correction_for_the_hole's_images_already_included_eV": -0.02}}, {"line": "Cl 2p3/2", "atom": "Cl2", "which_is": "Cl in AlCl3, bonded to Al, and to Ru of the surface", "atoms_like_it_with_itself": 2, "bond_lengths_ang": {"Al": [2.28], "surface Ru": [2.46]}, "height_over_the_clean_face's_outermost_heavy_atom_ang": 2.5, "binding_energy_eV": {"r²SCAN": 198.63, "RPBE": 198.65, "PBEsol": 198.65}, "shifts": [{"from": "free AlCl3's Cl bonded to Al", "eV": {"r²SCAN": -2.76, "RPBE": -2.82, "PBEsol": -2.62}, "initial-state_part_in_r²SCAN_eV": 0.33, "final-state_part_in_r²SCAN_eV": -3.09}], "in_r²SCAN": {"bader_charge_without_and_with_the_hole_e": [-0.68, -0.09], "species'_gain_of_bader_electrons_with_the_hole": 0.56, "correction_for_the_hole's_images_already_included_eV": -0.02}}, {"line": "Cl 2p3/2", "atom": "Cl3", "which_is": "Cl in AlCl3, bonded to Al", "atoms_like_it_with_itself": 1, "bond_lengths_ang": {"Al": [2.11]}, "height_over_the_clean_face's_outermost_heavy_atom_ang": 3.9, "binding_energy_eV": {"r²SCAN": 198.22, "RPBE": 198.27, "PBEsol": 198.2}, "shifts": [{"from": "free AlCl3's Cl bonded to Al", "eV": {"r²SCAN": -3.17, "RPBE": -3.2, "PBEsol": -3.07}, "initial-state_part_in_r²SCAN_eV": -1.08, "final-state_part_in_r²SCAN_eV": -2.09}], "in_r²SCAN": {"bader_charge_without_and_with_the_hole_e": [-0.8, -0.04], "species'_gain_of_bader_electrons_with_the_hole": 0.57, "correction_for_the_hole's_images_already_included_eV": -0.17}}, {"line": "Ru 3d5/2", "atom": "Ru4", "which_is": "surface Ru bonded to 9 Ru, and to Cl and Al of the species", "atoms_like_it_with_itself": 2, "bond_lengths_ang": {"Ru": "2.59 to 2.77", "species Cl": [2.46], "species Al": [2.91]}, "height_over_the_clean_face's_outermost_heavy_atom_ang": 0.0, "binding_energy_eV": {"r²SCAN": 279.78, "RPBE": 279.79, "PBEsol": 279.81}, "shifts": [{"from": "the substrate's own line", "eV": {"r²SCAN": -0.22, "RPBE": -0.21, "PBEsol": -0.18}, "initial-state_part_in_r²SCAN_eV": -0.17, "final-state_part_in_r²SCAN_eV": -0.05}], "in_r²SCAN": {"bader_charge_without_and_with_the_hole_e": [0.05, -0.23], "correction_for_the_hole's_images_already_included_eV": 0.0}}, {"line": "Ru 3d5/2", "atom": "Ru5", "which_is": "surface Ru bonded to 9 Ru, and to Al of the species", "atoms_like_it_with_itself": 1, "bond_lengths_ang": {"Ru": "2.58 to 2.76", "species Al": [2.49]}, "height_over_the_clean_face's_outermost_heavy_atom_ang": 0.0, "binding_energy_eV": {"r²SCAN": 279.53, "RPBE": 279.54, "PBEsol": 279.54}, "shifts": [{"from": "the substrate's own line", "eV": {"r²SCAN": -0.47, "RPBE": -0.46, "PBEsol": -0.46}, "initial-state_part_in_r²SCAN_eV": -0.47, "final-state_part_in_r²SCAN_eV": 0.0}], "in_r²SCAN": {"bader_charge_without_and_with_the_hole_e": [-0.6, -0.82], "correction_for_the_hole's_images_already_included_eV": 0.0}}], "agreement_of_the_functionals": {"shifts_whose_sign_they_agree_on": 5, "shifts_whose_sign_they_disagree_on": 0, "their_mean_span": "0.12 eV, or 6% of the shifts' mean size"}, "clean_face's_top_atoms'_binding_energies_in_r²SCAN_eV": ["Ru bonded to 9 Ru, 0.0 Å deep: 279.65", "Ru bonded to 12 Ru, 2.0 Å deep: 280.16"], "structure": {"about": "In Å, with z along the outward normal. The atoms with lines are numbered, and the rest of the species and the slab's nearest atoms follow.", "cell_ang": [[10.788, 0.0, 0.0], [-5.394, 9.343, 0.0], [0.0, 0.0, 21.0]], "atoms": ["Al1 0.00 0.00 0.00", "Cl2 -0.47 2.22 0.22", "Cl3 1.07 -0.58 1.71", "Ru4 -0.46 1.84 -2.21", "Ru5 0.92 -0.55 -2.25", "Cl -2.14 -0.76 0.23", "Ru -1.84 -0.55 -2.21", "Ru -0.46 0.24 -4.28", "Ru -1.81 2.58 -4.30", "Ru 0.88 -2.10 -4.32", "Ru 2.24 0.25 -4.32", "Ru 0.89 2.58 -4.29", "Ru 2.23 -2.85 -2.25", "Ru 3.56 -0.53 -2.25", "Ru 0.90 4.16 -2.25", "Ru -1.84 4.16 -2.25", "Ru -0.45 -2.89 -2.25", "Ru 2.25 1.80 -2.25", "Ru -3.20 1.83 -2.25", "Ru 2.23 6.45 -2.25", "Ru 6.25 -0.52 -2.25"]}, "run_times": ["the ground state of a slab in VASP, in PBEsol and then RPBE and then r²SCAN (68 atoms): 979 s on 16 vCPUs (AMD EPYC).", "a core hole of a slab in VASP, in PBEsol and then RPBE and then r²SCAN, 5 runs (68 atoms): 1,467 to 2,045 s each on 16 vCPUs (AMD EPYC, Intel Xeon)."]}